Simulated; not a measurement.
{"formula": "GeHTe", "space_group": "P-1", "property": "band gap", "method": {"name": "HSE06, without phonons or spin–orbit coupling, but for the values that name the coupling", "program": "dft", "known_error": "In our tests on 27 semiconductors to which it gave under 1 eV, HSE06 missed the measured gap by 0.2 eV on average."}, "notes": ["HSE06's band edges were sought on its k-mesh, at points where the ground state's bands lie at or near their edges, and where its own levels pointed to a narrower gap. So a place that symmetry doesn't fix is usually taken from those bands, and is only rough.", "The change that spin–orbit coupling makes to the gap is from HSE06 made self-consistent with it.", "Coordinates of k are in the reciprocal axes of the conventional cell."], "structure": {"cell": {"a": 4.006, "b": 4.597, "c": 7.936, "alpha": 90.95, "beta": 75.88, "gamma": 89.91}, "sites": [["Ge", "2i", 0.2175, 0.3166, 0.0661], ["H", "2i", 0.0338, 0.4371, 0.5204], ["Te", "2i", 0.3615, -0.0082, 0.7687]], "relaxed_in": "r²SCAN+rVV10", "starting_structure": "a calculated one from the Alexandria database"}, "values": {"band_gap_eV": 0.37, "gap_type": "indirect", "valence_top_at": "near k = (0.17, 0.01, 0.3)", "conduction_bottom_at": "zone-boundary point k = (0, 0.5, −0.5)", "least_direct_gap_eV": 0.63, "least_direct_gap_at": "zone-boundary point k = (0, 0.5, −0.5)", "band_gap_with_spin_orbit_eV": 0.35, "least_direct_gap_with_spin_orbit_eV": 0.61}, "ground_state": {"method": "r²SCAN+rVV10", "program": "dft", "energy_above_hull_meV_per_atom": 63, "band_gap_eV": 0.17, "band_gap_with_spin_orbit_eV": 0.15, "magnetic_order": "none"}, "notes_on_the_results": {"notes": ["The coupling changes the ground state's gap by at most a third, and on average narrows its direct gaps by under a third of the least one, so the bands are taken not to be inverted by it."]}, "run_times": {"this_property": ["HSE06 single point with band energies, 6 runs (6 atoms): from 12 s (72 k-points, bands at 6 k-points) to 41 s (72 k-points, bands at 7 k-points) on 16 vCPUs (Intel Xeon), summing to 2.1 min.", "HSE06+SOC single point with band energies, 2 runs (6 atoms, 72 k-points): 96 s (bands at 2 k-points) and 2.0 min (bands at 7 k-points) on 16 vCPUs (Intel Xeon).", "Together these used 91 vCPU-minutes."]}}